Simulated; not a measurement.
{"formula": "Ti2V2C3", "space_group": "C2/m", "property": "vacancy", "of": {"defect": "V vacancy", "charge": 0}, "method": {"name": "r²SCAN supercell, relaxed in a fixed cell", "program": "dft", "known_error": "In 25 pure metals the vacancy's energy was 0.3 eV from the measured one on average and up to 1.1 eV off; no alloy or metallic compound was checked, and of magnetic compounds only two oxides, whose O vacancies were 0.3 and 0.9 eV too high."}, "notes": ["It is in a supercell of 70 atoms that repeats every 9.8 Å.", "In the compound the chemical potential of V is at most its element's, and wherever it is lower, the vacancy costs less by as much."], "values": {"formation_energy_with_its_atom_put_in_its_element_eV": 4.62, "the_same_with_no_atom_moved_eV": 5.12, "element_as": "bcc V (space group Im-3m)", "change_of_net_moment_muB": 0.0}, "structure": {"cell": {"a": 10.065, "b": 3.021, "c": 5.115, "beta": 104.05}, "sites": [["Ti", "4i", 0.3807, 0, 0.1331], ["V", "4i", 0.1425, 0, 0.3521], ["C", "2a", 0, 0, 0], ["C", "4i", 0.2478, 0, 0.7437]], "relaxed_in": "r²SCAN", "starting_structure": "a calculated one from the Alexandria database"}, "ground_state": {"method": "r²SCAN", "program": "dft", "energy_above_hull_meV_per_atom": 0, "magnetic_order": "none"}, "notes_on_the_results": {"notes": ["Relaxing moves the nearest atoms: 4 C by 0.06 Å outwards on average.", "A learned potential (PET-OMat) gave DFT its first guess, and found no other low minimum by pushing the atoms around this vacancy."]}, "run_times": {"this_property": ["The learned potential PET-OMat, relaxations of a supercell with a vacancy (69 atoms, 1 defect position): 35 s on 16 vCPUs (AMD EPYC).", "r²SCAN relaxation in a fixed cell (69 atoms, 3×3×3 k-mesh, 5 steps): 5 s on one H100 GPU.", "r²SCAN relaxation in a fixed cell (70 atoms, 3×3×3 k-mesh, 4 steps): 37 s on 16 vCPUs (Intel Xeon).", "r²SCAN single point, 3 runs (69 atoms, 3×3×3 k-mesh): from 64 s to 6.3 min (spin-polarised) on 4 vCPUs, summing to 14 min.", "r²SCAN single point (69 atoms, 192 k-points): 3.0 min on 16 vCPUs (Intel Xeon 6975P-C).", "r²SCAN single point, 2 runs (7 atoms): 5 s (270 k-points) and 19 s (1,920 k-points) on 4 vCPUs.", "Together these used 2.0 vCPU-hours and 5 s of an H100.", "Its runs, timed or not, include those on the perfect crystal, but not any shared ones behind its element's energy."]}}